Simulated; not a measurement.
{"property": "formation energy and charge levels of a defect in a 2D semiconductor or insulator", "host": "monolayer MoS₂ (2H) under 2% biaxial tension", "formula": "MoS2", "defect": "Sn on a site of Mo", "symbol": "Sn_Mo", "series": ["Atoms on a site of Mo, in monolayer MoS₂ under 2% biaxial tension, with what is put in changing", "Sn_Mo in monolayer MoS₂, with the biaxial strain changing"], "method": "Plane-wave PAW DFT in our DFT code, on a free-standing monolayer that repeats only in its plane, with no symmetry and no vibrations. r²SCAN+rVV10 made 64 rough relaxations in a cell of 48 sites at one k-point, from different sites, remade bonds, random moves and net spins, and from the lowest neutral shapes among 120 relaxations in a learned potential. The search had no starts from the learned potential PET-MAD. In 3,051 other cases its starts gave a neutral form over 0.1 eV (4% of a typical gap) below the other first starts' in 1.0%, and such a form of another defect in 2.4%. That test covered only neutral states. r²SCAN+rVV10 relaxed the lowest few at each charge in the main cell of 108 sites at Γ, and HSE06, which has no dispersion here, relaxed the lowest few of those, and each charge's shape at the next. r²SCAN+rVV10 also tried HSE06's lowest. rev-vdW-DF2 relaxed only r²SCAN+rVV10's lowest, or failing that HSE06's. Each of these three functionals has its own lattice, which is strained and held. Forces were brought under 0.025 eV/Å. The charges from −2 to +2 were tried. The screened hybrid is a single point on HSE06's structure. It is r²SCAN with a share of exact exchange that follows the sheet's calculated screening, from 6% at short range to 100% at long range. Spin–orbit coupling is only in the values that name it, which are single points with any moment along the normal. Each listed charge's lowest state in the main cell was tested by our DFT code's search for lower electronic states. A charged cell is corrected to a lone defect by our own form of the dielectric-slab correction (after Komsa and others, Phys. Rev. X 4, 031044), with r²SCAN+rVV10's static polarisabilities and the far atoms' potentials.", "lab_check_and_known_error": "This kind missed its lab check for levels, sites and ionisation energies, and passed it for the type of doping. The levels were measured by tunnelling in Mo and W dichalcogenides on substrates, while these sheets are free, and are themselves uncertain by 0.1 to 0.35 eV. With spin–orbit shifts added, HSE06's one-electron levels missed 21 measured depths by 0.30 eV on average (14% of the gap, against a mark of 10%), mostly by being shallower, and ordered 87% of clearly different pairs rightly. Its charge transition levels missed 12 by 0.29 eV (15%), the screened hybrid's by 0.27 (14%), and both ordered only 55% rightly. HSE06 had the measured type of doping in 24 of 26 cases, and the site, shape or spin in 10 of 14, some of them measured on thicker crystals, and two hosts' ionisation energies missed by 3% on average. Before doubtful measurements were set aside those were 25 of 29, 10 of 15 and, for three hosts, 6%. No formation energy was checked against a measurement. In r²SCAN+rVV10, and mostly in Mo and W dichalcogenides, a cell about twice as large moved formation energies and levels by 0.02 eV on average (under 1% of the mean energy or gap), though a shallow carrier's can move by 0.2. In that functional VASP repeated 49 formation energies to 0.02 eV on average (0.7% of their mean size), and 99 levels to under 0.01 eV (0.3% of the gap). In 59 cases from across this kind, a search with three times the starts found an HSE06 state that was over 0.1 eV lower (4% of a typical gap) at 10 of 195 charges, by up to 0.85 eV, though at none in a Mo or W dichalcogenide.", "definitions": "A defect counts as named while its guests stay near their sites and no other atom leaves its own by most of a bond. Other defects of the same atoms, such as swaps, weren't searched in full. Charge transition levels are thermodynamic, between the lowest shapes and spins found at each charge, and include the weakly screened energy of charging a sheet in vacuum. Of the band gaps, only the screened hybrid's and G₀W₀'s have that energy too, so a level just beyond another method's edge (a negative depth) can be inside a free sheet's gap. The screened hybrid's depths can be a few tenths of an eV too large, as its gap is mostly wider than G₀W₀'s and lacks spin–orbit coupling. A substrate or a dielectric would narrow the gap, and make donors and acceptors shallower. A carrier spreads over the cell if its mean weight on the outer half of the atoms is over 60% of that on all. A charge that is only such a carrier isn't counted, and a method that doesn't hold a charge has no value for its levels. A defect that is positive at mid-gap acts as a donor, and one that is negative as an acceptor, while a neutral one may still be a deep trap. There two charges are given where a level lies within 0.1 eV, and a neutral defect's spread carrier counts as given up. The screening length is 2π times the in-plane polarisability. One-electron levels are Kohn–Sham eigenvalues above that method's valence band, aligned by the far atoms with no charge correction. They're among the ten bands on either side of the last filled one, less those that spread over the cell. Without spin or spin–orbit coupling each holds two electrons. HSE06's solid reservoirs have r²SCAN+rVV10's cells, which are scaled to its own minimum unless they hold layers, chains or molecules. In a limit that is rich in one of the host's elements, the monolayer sets the other's, and no further compound is considered. A method in which the monolayer is unstable against its elements has no such limits. Heights count from the bent sheet, and nearest atoms are in Å from the defect's middle, with z along the normal. Moments are Hirshfeld's. A small v is a vacancy.", "notes": ["Sn_Mo(+1) has another spin within 0.05 eV in HSE06, so its spin is undecided.", "Sn_Mo(0) has another spin within 0.05 eV in HSE06, so its spin is undecided.", "At the charge +2, HSE06 didn't hold a further hole at the defect."], "host_values": {"lattice_constants_Å": {"HSE06": [3.213], "r²SCAN+rVV10": [3.236], "rev-vdW-DF2": [3.233]}, "bonds_in_HSE06_Å": {"Mo–S": [2.4]}, "band_gap_eV": {"HSE06": 1.75, "screened hybrid": 2.24, "r²SCAN+rVV10": 1.29, "rev-vdW-DF2": 1.31, "r²SCAN+rVV10 with spin–orbit coupling": 1.29}, "valence_band_from_the_vacuum_eV": {"HSE06": -6.28, "screened hybrid": -6.51, "r²SCAN+rVV10": -6.02, "rev-vdW-DF2": -6.06, "r²SCAN+rVV10 with spin–orbit coupling": -6.01}, "static_screening_length_in_r²SCAN+rVV10_Å": 43.9, "formation_energy_eV_per_formula_unit": {"HSE06": -2.88, "r²SCAN+rVV10": -2.74, "rev-vdW-DF2": -2.64}}, "formation_energy_when_neutral_eV": {"from α-Sn and bcc Mo": {"HSE06": 4.94, "r²SCAN+rVV10": 4.58, "rev-vdW-DF2": 4.71}, "on the two limits": "They are lower bounds, since a guest's own compounds with the host's elements may form first, which can raise them by several eV.", "Mo-rich, with Sn from α-Sn": {"HSE06": 4.94, "r²SCAN+rVV10": 4.58, "rev-vdW-DF2": 4.71}, "S-rich, with Sn from α-Sn": {"HSE06": 2.06, "r²SCAN+rVV10": 1.84, "rev-vdW-DF2": 2.07}}, "charge_with_the_Fermi_level_at_mid_gap": {"HSE06": "0", "screened hybrid": "0", "r²SCAN+rVV10": "0 or -1", "rev-vdW-DF2": "0 or -1"}, "charges_stable_within_the_gap": {"HSE06": [1, 0, -1], "screened hybrid": [1, 0, -1, -2]}, "charge_transition_levels": [{"transition": "(+1/0)", "from_the_vacuum_eV": {"HSE06": -6.08, "screened hybrid": -6.07, "r²SCAN+rVV10": -6.08, "rev-vdW-DF2": -6.16, "r²SCAN+rVV10 with spin–orbit coupling": -6.08}, "above_the_valence_band_eV": {"HSE06": 0.2, "screened hybrid": 0.44, "r²SCAN+rVV10": -0.07, "rev-vdW-DF2": -0.1, "r²SCAN+rVV10 with spin–orbit coupling": -0.07}, "below_the_conduction_band_eV": {"HSE06": 1.55, "screened hybrid": 1.8, "r²SCAN+rVV10": 1.36, "rev-vdW-DF2": 1.41, "r²SCAN+rVV10 with spin–orbit coupling": 1.36}}, {"transition": "(0/-1)", "from_the_vacuum_eV": {"HSE06": -5.27, "screened hybrid": -5.25, "r²SCAN+rVV10": -5.28, "rev-vdW-DF2": -5.37, "r²SCAN+rVV10 with spin–orbit coupling": -5.28}, "above_the_valence_band_eV": {"HSE06": 1.01, "screened hybrid": 1.25, "r²SCAN+rVV10": 0.74, "rev-vdW-DF2": 0.69, "r²SCAN+rVV10 with spin–orbit coupling": 0.74}, "below_the_conduction_band_eV": {"HSE06": 0.74, "screened hybrid": 0.98, "r²SCAN+rVV10": 0.56, "rev-vdW-DF2": 0.62, "r²SCAN+rVV10 with spin–orbit coupling": 0.55}}, {"transition": "(-1/-2)", "from_the_vacuum_eV": {"HSE06": -4.44, "screened hybrid": -4.43, "r²SCAN+rVV10": -4.46, "rev-vdW-DF2": -4.53, "r²SCAN+rVV10 with spin–orbit coupling": -4.46}, "above_the_valence_band_eV": {"HSE06": 1.84, "screened hybrid": 2.08, "r²SCAN+rVV10": 1.56, "rev-vdW-DF2": 1.53, "r²SCAN+rVV10 with spin–orbit coupling": 1.56}, "below_the_conduction_band_eV": {"HSE06": -0.09, "screened hybrid": 0.16, "r²SCAN+rVV10": -0.26, "rev-vdW-DF2": -0.22, "r²SCAN+rVV10 with spin–orbit coupling": -0.27}}], "agreement_of_the_methods": "HSE06, r²SCAN+rVV10 and rev-vdW-DF2 agree on the sign of the formation energy from the elements, and span 0.36 eV, or 7% of the largest. HSE06, screened hybrid, r²SCAN+rVV10 and rev-vdW-DF2 agree on its charge at mid-gap, though a level lies close to there. From the vacuum, the 4 functionals' (+1/0) levels span 0.09 eV, or 5% of HSE06's gap. From the vacuum, the 4 functionals' (0/-1) levels span 0.12 eV, or 7% of HSE06's gap. From the vacuum, the 4 functionals' (-1/-2) levels span 0.10 eV, or 6% of HSE06's gap.", "states": [{"charge": 1, "method": "HSE06", "net_spin_μB": 3, "structure": "One Sn lies on a site of Mo, with 6 S at 2.55 Å and 6 Mo at 3.35 Å.", "largest_moments_μB": ["Mo 0.43", "Mo 0.43", "Mo 0.43", "Mo 0.42", "Mo 0.42", "Mo 0.42", "Sn 0.12"], "Bader_charges_e": ["Sn +1.61"], "one_electron_levels_in_the_gap_eV": {"HSE06": ["1.35: up, empty, 77% on Mo, 22% on S", "0.87 (×2): down, empty, 65% on Mo, 33% on S", "0.93: down, empty, 69% on Mo, 24% on S, 7% on Sn"], "r²SCAN+rVV10 with spin–orbit coupling": ["0.34: empty", "0.40 (×2): empty", "0.95: empty"]}, "charge_correction_eV": 0.72, "nearest_atoms": ["Sn 0.00 0.00 -0.01", "S 1.76 -1.01 1.54", "S 0.00 2.03 1.54", "S -1.76 -1.02 1.54", "S 0.00 2.03 -1.55", "S -1.76 -1.02 -1.55", "S 1.76 -1.02 -1.55", "Mo -3.35 -0.04 -0.01", "Mo -1.64 2.92 0.00", "Mo 1.71 -2.89 0.00", "Mo 3.35 -0.03 0.00", "Mo 1.65 2.92 0.00", "Mo -1.70 -2.89 0.00"], "next_states_found": [{"higher_by_eV": {"HSE06": 0.02}, "net_spin_μB": 1, "structure": "One Sn lies on a site of Mo, with 6 S at 2.55 Å and 6 Mo at 3.35 Å. Its moments are opposed (a broken-symmetry state), so this isn't a true gap between multiplets."}]}, {"charge": 0, "method": "HSE06", "net_spin_μB": 2, "structure": "One Sn lies on a site of Mo, with 6 S at 2.53 (×4) and 2.59 (×2) Å and 6 Mo at 3.31 (×2), 3.34 (×2) and 3.39 (×2) Å.", "largest_moments_μB": ["Mo 0.46", "Mo 0.46", "Mo 0.42", "Mo 0.42", "Sn 0.08"], "Bader_charges_e": ["Sn +1.63"], "one_electron_levels_in_the_gap_eV": {"HSE06": ["0.21: up, filled, 67% on Mo, 29% on S", "1.51: up, empty, 77% on Mo, 23% on S", "0.21: down, filled, 67% on Mo, 30% on S", "1.02 (×2): down, empty, 67% on Mo, 29% on S"], "r²SCAN+rVV10 with spin–orbit coupling": ["0.17 (×2): filled", "0.50 (×2): empty", "1.10: empty"]}, "nearest_atoms": ["Sn 0.00 0.00 0.00", "S -0.02 2.00 -1.55", "S 1.72 -1.01 1.54", "S 1.72 -1.01 -1.54", "S -0.02 2.00 1.54", "S -1.81 -1.04 1.54", "S -1.81 -1.04 -1.54", "Mo 3.31 0.01 0.00", "Mo 1.66 2.86 0.00", "Mo 1.69 -2.88 0.00", "Mo -1.65 2.90 0.00", "Mo -3.39 -0.07 0.00", "Mo -1.75 -2.90 0.00"], "next_states_found": [{"higher_by_eV": {"HSE06": 0.01}, "net_spin_μB": 0, "structure": "One Sn lies on a site of Mo, with 6 S at 2.53 (×4) and 2.59 (×2) Å and 6 Mo at 3.31 (×2), 3.34 (×2) and 3.39 (×2) Å. Its moments are opposed (a broken-symmetry state), so this isn't a true gap between multiplets."}]}, {"charge": -1, "method": "HSE06", "net_spin_μB": 1, "structure": "One Sn lies on a site of Mo, with 6 S at 2.51 (×2) and 2.56 (×4) Å and 6 Mo at 3.32 (×2) and 3.37 (×4) Å.", "largest_moments_μB": ["Mo 0.46", "Mo 0.46", "Mo -0.07", "Mo -0.06", "Mo 0.06"], "Bader_charges_e": ["Sn +1.64"], "one_electron_levels_in_the_gap_eV": {"HSE06": ["0.00: up, filled, 68% on Mo, 30% on S", "0.31: up, filled, 66% on Mo, 32% on S", "0.36: up, filled, 69% on Mo, 27% on S", "1.68: up, empty, 77% on Mo, 23% on S", "0.30: down, filled, 66% on Mo, 32% on S", "0.36: down, filled, 68% on Mo, 27% on S", "1.15: down, empty, 67% on Mo, 29% on S"], "r²SCAN+rVV10 with spin–orbit coupling": ["0.26 (×2): filled", "0.32 (×2): filled", "0.63: empty"]}, "charge_correction_eV": 0.72, "nearest_atoms": ["Sn 0.00 0.00 0.00", "S 1.71 -0.99 1.54", "S 1.71 -0.99 -1.54", "S 0.00 2.05 1.53", "S 0.00 2.05 -1.54", "S -1.77 -1.03 1.53", "S -1.77 -1.03 -1.54", "Mo 1.65 -2.88 0.00", "Mo 3.32 0.02 0.00", "Mo -1.63 2.95 0.00", "Mo -3.36 -0.06 0.00", "Mo 1.67 2.91 0.00", "Mo -1.68 -2.90 0.00"]}, {"charge": -2, "method": "HSE06", "net_spin_μB": 0, "structure": "One Sn lies on a site of Mo, with 6 S at 2.53 Å and 6 Mo at 3.35 Å.", "Bader_charges_e": ["Sn +1.66"], "one_electron_levels_in_the_gap_eV": {"HSE06": ["0.46 (×3): filled, 67% on Mo, 30% on S"], "r²SCAN+rVV10 with spin–orbit coupling": ["0.38 (×2): filled", "0.43 (×4): filled"]}, "charge_correction_eV": 2.91, "nearest_atoms": ["Sn 0.00 0.00 0.00", "S 0.00 2.02 1.53", "S 0.00 2.02 -1.53", "S -1.75 -1.01 1.53", "S 1.75 -1.01 1.53", "S 1.75 -1.01 -1.53", "S -1.75 -1.01 -1.53", "Mo 1.66 2.91 0.00", "Mo 1.68 -2.89 0.00", "Mo 3.35 -0.01 0.00", "Mo -1.68 -2.89 0.00", "Mo -1.67 2.91 0.00", "Mo -3.35 -0.01 0.00"]}], "lowest_neutral_shapes_of_the_search": [{"method": "r²SCAN+rVV10, roughly, in the small cell", "above_the_lowest_eV": 0.0, "net_spin_μB": 2, "structure": "One Sn lies on a site of Mo, with 6 S at 2.54 (×4) and 2.59 (×2) Å and 6 Mo at 3.34 (×4) and 3.37 (×2) Å."}, {"method": "r²SCAN+rVV10, roughly, in the small cell", "above_the_lowest_eV": 1.58, "net_spin_μB": 0, "structure": "One Sn lies 0.69 Å sideways from a site of Mo, with 6 S at 2.46 (×4) and 2.71 (×2) Å and 4 Mo at 2.80 (×2) and 3.46 (×2) Å. Of the host's atoms, these have drawn together: S–S from 3.07 to 2.11 Å."}], "run_times": ["r²SCAN+rVV10 single point in our DFT code (48 atoms): 21 s on 4 vCPUs (Intel Xeon).", "r²SCAN+rVV10 rough relaxations of the search, up to eight in turn, in our DFT code, 16 runs (48 atoms): 30 to 770 s each on 4 vCPUs (AMD EPYC 9755).", "relaxations with a learned potential, and not DFT (48 atoms): 6 s on one shared H100.", "r²SCAN+rVV10 single point in our DFT code, 6 runs (108 atoms): 36 to 196 s each on 16 vCPUs (AMD EPYC 9755, Intel Xeon, Intel Xeon 6975P-C).", "r²SCAN+rVV10 relaxation in our DFT code, 8 runs (108 atoms): 74 to 304 s each on 16 vCPUs (AMD EPYC 9755, Intel Xeon 6975P-C).", "HSE06 single point in our DFT code (108 atoms): 9 s on one H200.", "HSE06 relaxation in our DFT code, 8 runs (108 atoms): 15 to 21 s each on one H100.", "HSE06 search for a lower electronic state in our DFT code, 4 runs (108 atoms): 30 to 57 s each on one H100.", "r²SCAN+rVV10 search for a lower electronic state in our DFT code, 5 runs (108 atoms): 335 to 1,662 s each on 16 vCPUs (AMD EPYC 9755).", "screened hybrid single point in our DFT code (108 atoms): 485 s on 16 vCPUs (AMD EPYC).", "screened hybrid single point with a search for a lower electronic state in our DFT code, 4 runs (108 atoms): 32 to 88 s each on one H100.", "rev-vdW-DF2 single point in our DFT code (108 atoms): 69 s on 16 vCPUs (Intel Xeon).", "rev-vdW-DF2 relaxation with a search for a lower electronic state in our DFT code, 4 runs (108 atoms): 107 to 311 s each on 16 vCPUs (AMD EPYC 9755, Intel Xeon 6975P-C).", "r²SCAN+rVV10 spin–orbit single point in our DFT code (108 atoms): 188 s on 32 vCPUs (Intel Xeon).", "r²SCAN+rVV10 spin–orbit single point with a search for a lower electronic state in our DFT code, 4 runs (108 atoms): 20 to 36 s each on one H100."]}